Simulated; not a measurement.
{"formula": "CsVO2(SeO3)", "space_group": "P2_1", "property": "refractive index and optical absorption", "method": {"name": "r²SCAN by independent particles, moved to HSE06's gap, without excitons, local fields, phonons or spin–orbit coupling", "program": "dft", "known_error": "In our tests on 54 crystals with direct gaps over 1.2 eV, it missed the refractive index measured below the gap by 3% on average, while Abbe numbers were about a quarter too high, and absorption near the edge was often only half the measured."}, "notes": ["The onsets share the error of HSE06's gap. In our tests on 35 oxides of early transition metals to which it gave over 4 eV, HSE06's gap was always wider than the measured one, mostly an edge of absorption, by 1.0 eV on average.", "Coordinates of k are in the reciprocal axes of the conventional cell.", "The remaining notes are on the crystal's structure and ground state.", "In a chromate or an alkali metal's vanadate, the gap in r²SCAN can be too wide, as four were by 15 to 23% in our tests."], "values": {"refractive_index_at_long_wavelengths": 1.83, "electronic_permittivity": 3.36, "refractive_index_at_589_nm": 1.88, "refractive_index_at_589_nm_by_polarisation": {"at 29° from c": 1.85, "along b": 1.88, "at 31° from a": 1.9}, "birefringence_at_long_wavelengths": 0.046, "birefringence_at_589_nm": 0.049, "abbe_number": 26, "onset_of_direct_absorption_at_1_per_μm_eV": 4.53, "onset_above_band_gap_eV": 0.03, "onset_of_direct_absorption_at_10_per_μm_eV": 4.58, "direct_absorption_at_589_nm_per_μm": 0, "efficiency_of_an_ideal_solar_cell_0.5_μm_thick_by_direct_absorption_percent": 0.0}, "structure": {"cell": {"a": 7.916, "b": 7.909, "c": 9.495, "beta": 92.67}, "sites": [["Cs", "2a", 0.0924, 0, 0.1338], ["Cs", "2a", 0.3779, 0.2345, 0.6089], ["V", "2a", 0.0802, 0.5425, 0.2691], ["V", "2a", 0.4291, 0.6758, 0.7643], ["Se", "2a", 0.1191, 0.7435, 0.5533], ["Se", "2a", 0.3823, 0.4643, 0.0715], ["O", "2a", 0.0043, 0.1035, 0.5428], ["O", "2a", 0.0282, 0.3092, 0.334], ["O", "2a", 0.0668, 0.1341, 0.8275], ["O", "2a", 0.1872, 0.4048, 0.1267], ["O", "2a", 0.2233, 0.5982, 0.6616], ["O", "2a", 0.2422, 0.6715, 0.2896], ["O", "2a", 0.3301, 0.5034, 0.9002], ["O", "2a", 0.4189, 0.8626, 0.6876], ["O", "2a", 0.4224, 0.0715, 0.3083], ["O", "2a", 0.4727, 0.2658, 0.0587]], "relaxed_in": "r²SCAN", "starting_structure": "a calculated one from the Materials Project"}, "ground_state": {"method": "r²SCAN", "program": "dft", "energy_above_hull_meV_per_atom": 0, "magnetic_order": "none"}, "notes_on_the_results": {"notes": ["Every transition is moved up by 1.14 eV, which makes the least direct gap 4.53 eV, as in HSE06. The band gap in HSE06 is 4.50 eV, and without phonons nothing is absorbed between the two.", "The transition across r²SCAN's least direct gap, at a point near k = (0.5, 0, −0.22), is weak: its Kane energy 2|p|²/m is 0.19 eV, as a mean over polarisations. The first transition at that point whose mean Kane energy is 1 eV or more lies 2.35 eV higher. But absorption is strong just above that gap, so the transition across the least direct gap doesn't describe the edge.", "The polarisations' onsets lie close together: their spread, from where one reaches 1 per μm to where all do, is 0.04 eV.", "Up to 12 eV, the mean ε₂, smoothed by 0.1 eV, has peaks of 2.2 at 4.8 eV, 2.7 at 5.8 eV and 4.1 at 7.5 eV."]}, "run_times": {"this_property": ["HSE06 single point with band energies (32 atoms, 8 k-points, bands at 5 k-points): 51 s on 16 vCPUs (AMD EPYC).", "r²SCAN single point with independent-particle optics (32 atoms, 36 k-points, 18-point k-mesh for the optics, 272 bands, k·p interpolation between the k-points): 52 s on 16 vCPUs (AMD EPYC).", "r²SCAN single point with independent-particle optics (32 atoms, 36 k-points, 1 k-point for the optics, 76 empty bands): 40 s on 16 vCPUs (AMD EPYC).", "Together these used 38 vCPU-minutes."]}}